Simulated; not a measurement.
{"formula": "C6H8O3", "space_group": "P2_1/c", "property": "band gap", "method": {"name": "HSE06, without phonons or spin–orbit coupling, but for the values that name the coupling", "program": "dft", "known_error": "In our tests on crystals of molecules or rare-gas atoms, HSE06's gap was 2 to 4.6 eV narrower than our G₀W₀'s and 3.8 narrower than one measured band gap, though 0.3 above one edge of absorption."}, "notes": ["Coordinates of k are in the reciprocal axes of the conventional cell."], "values": {"band_gap_eV": 5.27, "gap_type": "direct", "valence_top_at": "zone-boundary point k = (0.5, 0, 0)", "conduction_bottom_at": "zone-boundary point k = (0.5, 0, 0)", "least_direct_gap_eV": 5.27, "band_gap_with_spin_orbit_eV": 5.27}, "structure": {"cell": {"a": 7.799, "b": 7.755, "c": 9.845, "beta": 111.57}, "sites": [["C", "4e", 0.0541, 0.1994, 0.1034], ["C", "4e", 0.1149, 0.7319, 0.3617], ["C", "4e", 0.1997, 0.5705, 0.3214], ["C", "4e", 0.2734, 0.6844, 0.9869], ["C", "4e", 0.3996, 0.6162, 0.362], ["C", "4e", 0.4418, 0.7175, 0.9464], ["H", "4e", 0.0724, 0.6828, 0.7664], ["H", "4e", 0.1374, 0.5341, 0.2065], ["H", "4e", 0.1932, 0.0418, 0.8875], ["H", "4e", 0.2481, 0.5483, 0.9996], ["H", "4e", 0.2897, 0.0895, 0.1769], ["H", "4e", 0.2899, 0.7508, 0.0888], ["H", "4e", 0.425, 0.2221, 0.4633], ["H", "4e", 0.4545, 0.6196, 0.8699], ["O", "4e", 0.0774, 0.2549, 0.9957], ["O", "4e", 0.1796, 0.1045, 0.2045], ["O", "4e", 0.4908, 0.0289, 0.171]], "relaxed_in": "r²SCAN+rVV10", "starting_structure": "a measured one from the Crystallography Open Database"}, "ground_state": {"method": "r²SCAN+rVV10", "program": "dft", "energy_above_hull_meV_per_atom": 150, "band_gap_eV": 3.95, "magnetic_order": "none"}, "notes_on_the_results": {"notes": ["Spin–orbit coupling doesn't change the gap in r²SCAN on this structure, and so is taken not to change HSE06's.", "The remaining notes are on the crystal's structure and ground state.", "Its volume ends 6% smaller than in the measured structure from which it began. The calculation leaves out thermal and zero-point expansion."]}, "run_times": {"this_property": ["HSE06 single point with band energies (68 atoms, 12 k-points, bands at 6 k-points): 43 s on 16 vCPUs (Intel Xeon).", "r²SCAN single point, 2 runs (68 atoms): 15 s (3×3×3 k-mesh) and 28 s (72 k-points) on 16 vCPUs (Intel Xeon).", "r²SCAN single point with band energies, 2 runs (68 atoms, 3×3×3 k-mesh): 22 s (bands at 5 k-points) and 27 s (bands at 56 k-points) on 16 vCPUs (Intel Xeon).", "r²SCAN+SOC single point with band energies (68 atoms, 3×3×3 k-mesh, with a search for the band edges over many further k-points): 50 s on 16 vCPUs (Intel Xeon).", "Together these used 49 vCPU-minutes.", "Of these, the runs added for a study of the band edges with spin–orbit coupling (methods run: r²SCAN, r²SCAN+SOC) used 38 vCPU-minutes.", "A calculation may also rest on runs that weren't added for it."]}}